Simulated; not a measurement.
{"formula": "Cu3AsSe4", "space_group": "I-42m", "property": "dilute substitutional solute", "of": {"solute": "Mo"}, "method": {"name": "r²SCAN supercell, relaxed in a fixed cell and corrected for its strain", "program": "dft", "known_error": "In pure non-magnetic metals, plain r²SCAN missed 22 measured heats of solution by 0.13 eV on average and up to 0.5, 32 changes of volume by 0.6 Å³ and up to 3.8, with transition metals' the worst, and 18 bindings with a vacancy by 0.07 eV and up to 0.2, and all three heats at saturation were 0.3 to 0.7 eV too high; no compound was checked."}, "notes": ["One atom of Mo took the place of one of As or Cu or Se in a supercell of 48 atoms that repeats every 10.4 Å, and the atoms were relaxed in the fixed cell. Each of four unlike sites was calculated.", "An element's sites are numbered in the order in which the structure lists them.", "The remaining notes are on the crystal's structure and ground state.", "r²SCAN puts Cu's and Ag's filled d levels too high, so such a compound's gap is typically 0.6 to 1.1 eV too narrow, and can close."], "caution": "Some of these results are doubtful; see the notes after them.", "values": {"replaces": "As", "heat_of_solution_from_its_element_eV": -0.84, "chemical_potential_of_the_replaced_atom_for_that_heat_from_its_element_eV": -0.28, "heat_of_solution_at_saturation_eV": 1.14, "change_of_volume_Å3_per_solute_atom": -1.1, "solute_moment_μB": 0.6}, "structure": {"cell": {"a": 5.566, "c": 11.049}, "sites": [["Cu", "2a", 0, 0, 0], ["Cu", "4d", 0, 0.5, 0.25], ["As", "2b", 0, 0, 0.5], ["Se", "8i", 0.2462, 0.2462, 0.1289]], "relaxed_in": "r²SCAN", "starting_structure": "a calculated one from the Materials Project"}, "ground_state": {"method": "r²SCAN", "program": "dft", "energy_above_hull_meV_per_atom": 0, "magnetic_order": "none"}, "notes_on_the_results": {"notes": ["Its heat of solution on As is −0.84 eV, counted from bcc Mo (space group Im-3m), so dissolving it gives off heat. That is for the growth of the host that favours the solute most, with a chemical potential, counted from the element at 0 K, of −0.28 eV for As, in equilibrium with solid As₂Se₃ from the Materials Project and solid CuSe from our own calculations. The heat would be −0.07 eV on Cu2, 0.29 eV on Cu1 and 2.74 eV on Se, in the growth that favours each. So those differences needn't be site preferences. The Mo prefers the site of As to that of Cu2 by 0.76 eV where the host is grown poorest in As or Cu or Se. At saturation the heat on As is 1.14 eV, with chemical potentials, counted from the elements at 0 K, of −1.80 eV for Mo and −0.11 eV for As, in equilibrium with solid CuSe from our own calculations, solid CuAsSe from the Materials Project and solid MoSe₂ from the Materials Project. That heat depends on how stable solid CuSe really is, for which only a predicted structure was used. The higher the heat at saturation, the less dissolves.", "With the Mo on As, relaxing moves the nearest atoms: 4 Se by 0.06 Å inwards. The Mo stays on the site, and as nearest neighbours has 4 Se at 2.39 Å. By the cell's stress and the host's bulk modulus, each atom of Mo would shrink the crystal by 1.1 Å³, or 5% of a mean atom's volume. The Mo has a moment of 0.60 μB. A real solute's may fluctuate or be screened, which this calculation can't show, and its size and heat depend on it. The cell has a net moment of 0.62 μB, along the solute's.", "On Cu2 the Mo would change the volume by +19.9 Å³, has next to no moment, and has 4 Se at 2.34 Å. On Cu1 it would change the volume by +17.8 Å³, has a moment of 0.59 μB, and has 4 Se at 2.35 to 2.40 Å.", "With the Mo on Se, a check fails. Of the 19 atoms over 5.5 Å away, it moves 1 by more than the 0.5 Å that is allowed. The largest such move is Cu's 0.53 Å, so the supercell may be too small for it, or the crystal unstable. That bears only on a much dearer site's figure.", "No site between the atoms was calculated. Each cell was relaxed again after the Mo had been pushed 0.3 Å off its place, so that no symmetry could hold it. That gained no more than 0.02 eV. A lower form may still have been missed. Zero-point motion and the entropy of vibrations are left out.", "The remaining notes are on the crystal's structure and ground state.", "Learned potentials relaxed some other structures of this formula and put them higher, and DFT didn't calculate them, so one may still be lower."]}, "run_times": {"this_property": ["Choice of a supercell: 4 s on 16 vCPUs (AMD EPYC).", "r²SCAN single point (8 atoms, 1,050 k-points): 56 s on 16 vCPUs (AMD EPYC).", "r²SCAN single point, 10 runs: from 44 s (8 atoms, 1,050 k-points) to 12 min (48 atoms, 175 k-points, spin-polarised) on 16 vCPUs (AMD EPYC), summing to 53 min.", "r²SCAN relaxation in a fixed cell, 15 runs (48 atoms, 3×3×3 k-mesh): from 96 s (4 steps) to 11 min (spin-polarised, 18 steps) on 16 vCPUs, summing to 61 min.", "Together these used 31 vCPU-hours.", "Its runs, timed or not, include those on the perfect crystal, but not any shared ones behind its elements' energies and its competing phases."]}}